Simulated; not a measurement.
{"formula": "AgAlSiSe4", "space_group": "I-4", "property": "spin–orbit splittings at the band edges", "method": {"name": "r²SCAN with spin–orbit coupling", "program": "dft", "known_error": "In our tests on 11 semiconductors with no atom heavier than tellurium, r²SCAN's split-off energies were typically 5% under the measured ones (in Carrier and Wei, arXiv:cond-mat/0403409), while its gaps are usually too narrow, and its spin splittings have had only one test against measurement (Sakano et al., arXiv:1205.3005)."}, "notes": ["The bands, and so the gap, were made self-consistent with spin–orbit coupling, with no atom moved.", "Coordinates of k are in the reciprocal axes of the conventional cell.", "The remaining notes are on the crystal's structure and ground state.", "r²SCAN+rVV10 puts Cu's and Ag's filled d levels too high, so such a compound's gap is typically 0.6 to 1.1 eV too narrow, and can close."], "values": {"r²SCAN_gap_without_the_coupling_eV": 2.6, "r²SCAN_gap_with_the_coupling_eV": 2.58, "valence_top_at": "near k = (0.67, 0.08, 0)", "conduction_bottom_at": "Γ", "valence_spin_splitting_meV": 30, "conduction_spin_splitting_meV": 0, "conduction_spin_splitting_coefficient_α_eV_Å": "under 0.05"}, "structure": {"cell": {"a": 5.92, "c": 9.968}, "sites": [["Ag", "2a", 0, 0, 0], ["Al", "2b", 0, 0, 0.5], ["Si", "2c", 0, 0.5, 0.25], ["Se", "8g", 0.2218, 0.2445, 0.3605]], "relaxed_in": "r²SCAN+rVV10", "starting_structure": "a calculated one, made by putting other elements into a structure from the Materials Project or the Crystallography Open Database and relaxing it with the learned potential PET-OMat"}, "ground_state": {"method": "r²SCAN+rVV10", "program": "dft", "energy_above_hull_meV_per_atom": 6, "magnetic_order": "none"}, "notes_on_the_results": {"notes": ["Without the coupling, neither edge is a threefold level that lies clear of the other bands, so no split-off energy is given.", "Spins at the valence edge: the band's two branches lie 30 meV apart. The edge is a valley away from the k-points at which time reversal makes them meet, so it has no linear coefficient. Of such points the band comes nearest to the edge at the zone-boundary point k = (0.5, 0.5, 0), 110 meV lower, near which its branches part by 2αk, with α of 0.07 eV Å roughly along [1 −1 0] and under 0.05 across it.", "Spins at the conduction edge: the band's two branches lie within 1 meV of each other. Near Γ they have no splitting that is linear in k, or one with a coefficient under 0.05 eV Å. The fit gives about 0.013, which is too small to be resolved here."]}, "run_times": {"this_property": ["r²SCAN single point, 2 runs (7 atoms): 7 s (4×4×4 k-mesh) and 15 s (245 k-points) on 4 vCPUs (AMD EPYC).", "r²SCAN single point with band energies, 3 runs (7 atoms, 4×4×4 k-mesh): from 13 s (bands at 30 k-points) to 17 s (bands at 63 k-points) on 4 vCPUs (AMD EPYC), summing to 45 s.", "r²SCAN+SOC single point with band energies (7 atoms, 4×4×4 k-mesh, with a search for the band edges over many further k-points): 15 s on 16 vCPUs (AMD EPYC).", "Together these used 8.5 vCPU-minutes."]}}